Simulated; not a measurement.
{"formula": "CaEuPd4Tl2", "space_group": "P-6m2", "property": "magnetic ground state among collinear orders", "method": {"name": "r²SCAN", "program": "dft", "known_error": "On compounds whose moments are Eu's in our tests, it told rightly whether a magnet has a net moment or is an antiferromagnet in 40 of 65, gave a net moment to 25 of the 51 antiferromagnets, and gave moments to all 6 that have no magnetic order. Its competing phases and elements may have used any of our builds. Put on one zero, their energies agreed within 0.13 meV per atom in nine of ten, but about one magnetic run in fifty ended in another state."}, "notes": ["The moments are spins alone, and a site's is that within a sphere whose radius is about 0.4 of its atom's shortest bond.", "The values with spin–orbit coupling rest on a further run, with no atom moved and the spins started along c. All the others leave it out.", "The polarisation is averaged over about 0.1 eV.", "Eu's filled 4f levels lie too high, and can add states of one spin at the Fermi level, so the polarisation may be far too large.", "r²SCAN puts Eu's filled 4f levels too high, which narrows the gap of a compound of divalent Eu or closes it, and its volume can be 5% too small. It also binds trivalent Eu too weakly, by about 0.6 eV for each Eu atom beyond its usual error, in our test against measurement.", "r²SCAN can choose the wrong magnetic order in a metal."], "caution": "Some of these results are doubtful; see the notes after them.", "structure": {"cell": {"a": 4.682, "c": 9.033}, "sites": [["Ca", "1a", 0, 0, 0], ["Eu", "1d", "1/3", "2/3", 0.5], ["Pd", "2g", 0, 0, 0.33], ["Pd", "2h", "1/3", "2/3", 0.1626], ["Tl", "2i", "2/3", "1/3", 0.2448]], "relaxed_in": "r²SCAN", "starting_structure": "a calculated one from the Open Quantum Materials Database"}, "values": {"magnetic_order": "ferromagnetic", "kind_of_order_is_decided_in_this_method": false, "net_moment_μB_per_formula_unit": 7.03, "magnetisation_T": 0.48, "site_moments_μB": {"Eu": 6.74}, "spin_polarisation_at_fermi_level_percent": 28, "with_spin_orbit": {"sizes_of_spin_moments_μB": {"Eu": 6.69}, "net_spin_moment_μB_per_formula_unit": 7.01}, "without_it_on_the_same_k_points": {"sizes_of_spin_moments_μB": {"Eu": 6.74}, "net_spin_moment_μB_per_formula_unit": 7.08}, "list_of_orders": [{"order": "spins opposed in none of the Eu–Eu pairs at 4.69 Å and all at 8.99 Å", "energy_meV_per_magnetic_atom": -1.8}, {"order": "parallel spins", "energy_meV_per_magnetic_atom": 0}, {"order": "spins opposed in 2/3 of the Eu–Eu pairs at 4.69 Å and all at 8.99 Å", "energy_meV_per_magnetic_atom": 1.2}, {"order": "spins opposed in 2/3 of the Eu–Eu pairs at 4.69 Å and none at 8.99 Å", "energy_meV_per_magnetic_atom": 3.1}]}, "ground_state": {"method": "r²SCAN", "program": "dft", "energy_above_hull_meV_per_atom": 12}, "notes_on_the_results": {"notes": ["By their coarse meshes of k-points, the list's energies can be several meV off.", "The magnetic order is undecided, since the lowest states are too close to rank with confidence. One of them has opposed spins and no net moment, and the values are for another.", "This is the lowest state found from four collinear starts. The list's distances and energies, per Eu, are from rougher runs with fewer k-points, on the structure relaxed from parallel spins. With the two compared states relaxed and with the full k-points, the best other state lies within 0.1 meV per Eu of it.", "Spin–orbit coupling takes the ground state's density of states at the Fermi level from 0.54 to 0.68 per eV per atom."]}}